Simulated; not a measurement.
{"formula": "TlBa2CuO5", "space_group": "P4/mmm", "property": "magnetocrystalline anisotropy and orbital moments", "method": {"name": "r²SCAN with spin–orbit coupling, by second variation with a local stand-in for r²SCAN's exchange–correlation kernel in the spins' response", "program": "dft", "known_error": "On 20 ferromagnetic metals in our tests, given their measured structures and orders, it had the measured easy direction for 15 and the anisotropy constant within a factor of two for 10, but another order can reverse its sign."}, "notes": ["These values belong to the calculated collinear order, which may well not be the real one, and another order would have others.", "The finest k-mesh has 2,304 points, with 85 empty bands and a smearing of 0.1 eV.", "An element's sites are numbered as they come in the structure.", "The remaining notes are on the crystal's structure and ground state.", "r²SCAN binds monovalent Cu in oxides too weakly against divalent Cu and the metal, by about 0.1 eV for each Cu atom in our test against measurement. So it makes Cu₂O unstable against CuO and Cu, though the real one is stable.", "Without a U, r²SCAN can turn an insulating oxide or halide with moments into a metal.", "r²SCAN can give a metal moments that are too large, or that the real one lacks, and can choose the wrong order."], "caution": "The crystal's structure or ground state is in some doubt; see the notes after the results.", "structure": {"cell": {"a": 3.776, "c": 9.682}, "sites": [["Tl", "1a", 0, 0, 0], ["Ba", "2h", 0.5, 0.5, 0.2817], ["Cu", "1b", 0, 0, 0.5], ["O", "1c", 0.5, 0.5, 0], ["O", "2e", 0, 0.5, 0.5], ["O", "2g", 0, 0, 0.2116]], "relaxed_in": "r²SCAN", "starting_structure": "a calculated one from the Materials Project"}, "values": {"anisotropy_constant_MJ_per_m3": null}, "ground_state": {"method": "r²SCAN", "program": "dft", "energy_above_hull_meV_per_atom": 67, "magnetic_order": "ferromagnetic", "kind_of_order_is_decided_in_this_method": false}, "notes_on_the_results": {"notes": ["None of the figures below is given as a value, since it is an oxide or a halide that comes out as a metal, which is often false and then spoils the anisotropy.", "Spin–orbit coupling is added to the collinear state by second variation. In r²SCAN the spin moments within atomic spheres are Cu −0.04, O1 0.21, O2 0.06 μB.", "The spins come out lying in the plane at right angles to c. Along c they cost 0.076 meV per magnetic atom more, so K = −0.088 MJ/m³, to within about 0.003 from the k-points and their smearing.", "Orbital moments within atomic spheres, in second variation, with the spins along c and then along a, and positive where parallel to the atom's spin: Tl 0.003 and 0.005; Cu 0.004 and 0.001; O1 −0.003 and −0.010; O3 0.000 and −0.003 μB.", "The remaining notes are on the crystal's structure and ground state.", "The magnetic order is undecided, since the lowest states are too close to rank with confidence."]}, "run_times": {"this_property": ["r²SCAN single point with force-theorem magnetic anisotropy (9 atoms, 288 k-points, spin-polarised): 73 s on 4 vCPUs (AMD EPYC).", "r²SCAN single point with force-theorem magnetic anisotropy (9 atoms, 288 k-points, 2,304-point k-mesh for the non-self-consistent bands, spin-polarised): 62 s on 16 vCPUs (AMD EPYC).", "pymatgen, Ewald sums of magnetic dipoles: 1 s on 4 vCPUs (AMD EPYC).", "Together these used 21 vCPU-minutes."]}}